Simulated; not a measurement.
{"formula": "Ta3P", "space_group": "P4_2/n", "property": "orbital make-up of the electronic states", "method": {"name": "r²SCAN, with Löwdin's projections of the states", "program": "our DFT code", "known_error": "In our tests on 61 crystals, our DFT code and VASP agreed within 0.05 eV on a centre and 1 point on a share nine times in ten, but another choice of orbitals often changes a share by 10 to 60% of itself, and typically moves a centre by 0.1 eV, or by 0.3 for an early metal's d and 0.7 for a metal's p."}, "notes": ["Our DFT code projects the states on free atoms' orbitals, made orthogonal by Löwdin's method, and our own script averages over energy, so counts and shares are approximate.", "A shell's centre is the mean energy of the middle 80% of its filled states, over all its element's atoms, and its marks are the means around their 10% and 90% points. Its count includes its share of the bonds, so a formally empty shell has one too.", "Energies are from the Fermi level, and states are counted down to −17 eV. A shell may have gaps between its marks, so its centre is a mean and needn't be a level. Weight in a distant band can pull a mark far out, and the centre too.", "Densities of states are of both spins, and are converged to about 5%, except beside narrow peaks and in dips. Those at the Fermi level are averaged over about 0.1 eV, so beside a steep edge they take in its tail.", "The rest of the states lies in shells that aren't named, such as most elements' outer s, or in no orbital, as between the atoms. Most metals' empty p shells aren't projected on, so their neighbours' counts and shares take in part of that weight.", "These states are calculated without spin–orbit coupling, which would split Ta 5d."], "structure": {"origin_choice": 2, "cell": {"a": 10.165, "c": 5.027}, "sites": [["Ta", "8g", 0.0442, 0.5536, 0.2459], ["Ta", "8g", 0.1045, 0.2452, 0.0063], ["Ta", "8g", 0.1552, 0.6596, 0.7405], ["P", "8g", 0.0425, 0.2397, 0.5083]], "relaxed_in": "r²SCAN", "starting_structure": "a measured one from the Crystallography Open Database"}, "values": {"filled_shells": {"Ta 5d": {"electrons_per_atom": 4.1, "centre_eV": -2.58, "lower_mark_eV": -6.3, "upper_mark_eV": -0.6}, "P 3p": {"electrons_per_atom": 3.6, "centre_eV": -5.46, "lower_mark_eV": -7.2, "upper_mark_eV": -2.9}}, "states_at_the_fermi_level_per_eV_per_atom": 0.5, "mean_states_per_eV_per_atom_in_ranges_from_the_fermi_level": {"−1.5 to 0 eV": 0.67, "−0.3 to 0 eV": 0.51, "0 to 0.3 eV": 0.45, "0 to 1.5 eV": 0.51}, "shares_at_the_fermi_level_percent": {"Ta 5d": 87, "P 3p": 3, "the rest": 10}, "states_at_the_fermi_level_per_eV_per_atom_of_its_element": {"Ta 5d": 0.58, "P 3p": 0.067}}, "ground_state": {"method": "r²SCAN", "program": "our DFT code", "energy_above_hull_meV_per_atom": 0, "magnetic_order": "none"}, "notes_on_the_results": {"notes": ["Within 1.5 eV of the Fermi level the density of states, per eV and atom and averaged over about 0.1 eV, is highest (0.89) at the lower end of that range. Within 1.5 eV of the Fermi level it is lowest (0.39) at +0.30 eV."]}, "run_times": {"this_property": ["Our DFT code, r²SCAN single point with density of states (32 atoms, 112 k-points, 637-point k-mesh for the density of states): 89 s on 16 vCPUs (AMD EPYC)."]}}